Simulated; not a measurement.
{"title": "On α-AlF₃(01-12) with one added AlF₃ unit, one Al atom takes 2 CH₃COO in exchange for the surface's halide", "sort": "ligand exchange", "process": "A model of a step in thermal atomic layer etching. Materials and reagents are varied systematically, so this pair needn't be a known or workable etch.", "surface": "α-AlF₃(01-12) with one added AlF₃ unit. The reacting atom is the added Al. It starts with 5 F as neighbours, of which 1 F is terminal.", "notation": "Each energy is that of its equation's right side less the left, so it's negative where energy is released. What isn't in square brackets is a gas.", "series": [{"series": "On fluorides and fluorinated surfaces, a metal atom takes 2 CH₃COO in exchange for the surface's halide", "what_changes": "the surface", "here": "α-AlF₃(01-12) with one added AlF₃ unit"}, {"series": "On surfaces of AlF₃, a metal atom takes 2 CH₃COO in exchange for the surface's halide", "what_changes": "the face or the site", "here": "α-AlF₃(01-12) with one added AlF₃ unit"}, {"series": "On α-AlF₃(01-12) with one added AlF₃ unit, one Al atom takes 2 of an anionic ligand in exchange for the surface's halide", "what_changes": "the ligand", "here": "CH₃COO"}, {"series": "On α-AlF₃(01-12) with one added AlF₃ unit, one Al atom takes one CH₃COO after another", "what_changes": "their number", "here": 2}], "method": {"slab": "The slab was cut from the crystal, at r²SCAN+rVV10's lattice, as a stoichiometric and nonpolar one whose ending the learned potential PET-MAD chose. Both its sides were relaxed in r²SCAN+rVV10 before its lowest atoms were held. One formula unit was then put on top, in the lowest place that the potential found, as a model of a rough surface. For this record DFT relaxed all but the 56 held atoms of the slab's 196 (Al₄₉F₁₄₇), in a periodic cell of 13.87 by 13.87 Å at 88° (1.92 nm²) that is 32.5 Å high.", "dft": "Plane-wave PAW DFT in our DFT code, with a cutoff of 570 eV (around which the plane waves fade out), the Γ point alone, Gaussian smearing of 0.02 eV and a dipole correction. Each gas is one molecule in a box, at the same cutoff. Structures were converged on r²SCAN+rVV10's own forces, to 0.03 eV/Å unless a doubt says otherwise, by our optimiser, in which a learned potential only chooses the next point. Each energy is then a single point with a search for lower electronic states, magnetic ones included. The values in HSE06-D3(BJ), rev-vdW-DF2, RPBE and ωB97M-V are such single points on r²SCAN+rVV10's structures, and not those methods' own minima or saddles. RPBE has no dispersion term, so can put a state that dispersion binds, as it does a large adsorbed molecule, far too high.", "search": "Each changed surface was searched with the potential PET-MAD-S 1.6, learned from r²SCAN without spin, with D3(BJ) added, in 144 to 480 relaxations from random starts, short hot dynamics, ligands placed anew and hops of anions. Only forms in which every ligand is whole and bonded to the reacting atom, and no other metal atom has moved by over 1.6 Å, were counted. Those counts include a deeper search, from new starts and with more moves of anions, for the surface with 2 CH₃COO on its Al atom and 2 F fewer and the surface without its Al atom and 3 F. The vacancy was also searched without the limit on moves, which gained 0.1 eV at most. More starts were then made from these states' forms and their relatives' (with other ligands, or more or fewer, on this slab or a like one), and most were first relaxed and ranked with a second learned potential. Such a start led DFT to the given form of [the surface with 1 CH₃COO on its Al atom and 1 F fewer]. This record's counts and times leave out that ranking, and the starts that weren't kept. Molecules' shapes and spins were searched with the learned potential OrbMol-v2. DFT relaxed the lowest one or few of each, and its own lowest is given. A lower form may exist.", "crystal": "The bulk crystal is AlF₃ in the space group R-3c, relaxed in r²SCAN+rVV10, with a 5×5×5 mesh of k-points."}, "known_errors": ["This sort missed our check against the temperatures at which chlorosilanes and TiCl₄ begin to etch fluoride powders, which tests only an order. Over 17 cases, the energy of an atom's whole removal from one flat face in r²SCAN+rVV10 put 28 of 38 like pairs (74%) in the measured order, where the mark was 75% and chance gives 50%. Those cases rest on seven slabs, and no other ligand or sort of surface was tested.", "A search with twice the effort and another seed led DFT to a form of one of the changed surfaces over 0.1 eV lower in 11 of 46 repeated cases (by up to 1.33 eV). Those repeats were made without any deeper search. On halides, slabs with 1.5 to 2.1 times the atoms changed 12 cases' energies by 0.076 eV on average (2.1% of their mean size), and by at most 0.22. VASP, on the same structures and where it found the same total moments, changed 26 cases' energies by 0.035 eV on average (1.3% of their mean size), and by at most 0.18. A finer k-mesh changed 24 cases' energies by 0.007 eV on average (0.2% of their mean size), and by at most 0.08.", "With two or more ligands on the atom, one search alone can miss a far lower form. ", "Molecules and crystals passed our check of the changes between like cases, against measured or tabulated enthalpies, which include the vibrations that these energies lack. r²SCAN+rVV10's mean errors, with their shares of the enthalpies' mean size, were 0.17 eV (5%) for 19 sublimations of halides, 0.10 eV (9%) for 13 gaseous dimers and adducts, 0.31 eV (33%) for 9 gas reactions that each exchange two to four F for Cl (half of it from InF₃ alone) and 0.33 eV (35%) for 4 reactions that form gaseous acetylacetonates. In the first two groups its values mostly lie above the enthalpies. On r²SCAN+rVV10's structures the four shares were 4, 8, 50 and 52% in HSE06-D3(BJ); 11, 10, 39 and 46% in rev-vdW-DF2; 43, 42, 41 and 53% in RPBE; 4, 5, 35 and 24% in ωB97M-V.", "Energies are electronic ones, extrapolated to no smearing, with no zero-point, thermal or entropy terms and no spin–orbit coupling. They hold for this slab and coverage, and the slab's size wasn't varied for this case.", "These are differences between minima. No barrier was calculated, nor any decomposition of the ligands, and each gas is the one written molecule, though some would condense or form larger ones."], "values": [{"quantity": "energy to take up the last ligand from its acid", "definition": "[the surface with 1 CH₃COO on its Al atom and 1 F fewer] + CH₃COOH → [the surface with 2 CH₃COO on its Al atom and 2 F fewer] + HF", "eV": {"r²SCAN+rVV10": -0.6, "HSE06-D3(BJ)": -0.58, "rev-vdW-DF2": -0.5, "RPBE": -0.02, "ωB97M-V": -0.62}, "agreement": "The 4 methods with dispersion agree on the sign, and span 0.12 eV, or 20% of r²SCAN+rVV10's value."}, {"quantity": "energy for the atom to leave with its ligands", "definition": "[the surface with 2 CH₃COO on its Al atom and 2 F fewer] → [the surface without its Al atom and 3 F] + AlF(CH₃COO)₂", "eV": {"r²SCAN+rVV10": 4.44, "HSE06-D3(BJ)": 4.13, "rev-vdW-DF2": 3.83, "RPBE": 2.15, "ωB97M-V": 4.36}, "agreement": "The 4 methods with dispersion agree on the sign, and span 0.61 eV, or 14% of r²SCAN+rVV10's value. RPBE, without dispersion, has the same sign as r²SCAN+rVV10."}, {"quantity": "energy for the atom to leave as its plain halide", "definition": "[the starting surface] → [the surface without its Al atom and 3 F] + AlF₃", "eV": {"r²SCAN+rVV10": 3.51, "HSE06-D3(BJ)": 3.19, "rev-vdW-DF2": 2.85, "RPBE": 1.82, "ωB97M-V": 3.32}, "agreement": "The 4 methods with dispersion agree on the sign, and span 0.66 eV, or 19% of r²SCAN+rVV10's value. RPBE, without dispersion, has the same sign as r²SCAN+rVV10."}, {"quantity": "energy of the whole removal from this site", "definition": "[the starting surface] + 2 CH₃COOH → [the surface without its Al atom and 3 F] + AlF(CH₃COO)₂ + 2 HF", "eV": {"r²SCAN+rVV10": 3.07, "HSE06-D3(BJ)": 2.75, "rev-vdW-DF2": 2.56, "RPBE": 1.73, "ωB97M-V": 2.89}, "agreement": "The 4 methods with dispersion agree on the sign, and span 0.51 eV, or 17% of r²SCAN+rVV10's value. RPBE, without dispersion, has the same sign as r²SCAN+rVV10."}, {"quantity": "energy of the whole removal from the bulk crystal", "definition": "[one Al atom's share of the bulk crystal] + 2 CH₃COOH → AlF(CH₃COO)₂ + 2 HF", "eV": {"r²SCAN+rVV10": 2.98, "HSE06-D3(BJ)": 2.7, "rev-vdW-DF2": 2.54, "RPBE": 1.73, "ωB97M-V": 2.83}, "agreement": "The 4 methods with dispersion agree on the sign, and span 0.44 eV, or 15% of r²SCAN+rVV10's value. RPBE, without dispersion, has the same sign as r²SCAN+rVV10."}], "notes": ["In the search for the surface with 1 CH₃COO on its Al atom and 1 F fewer, the learned potential met a form 0.36 eV below the given one, in which a ligand was no longer bonded to the reacting atom, and which DFT didn't calculate. That form was passed over, so the state may be metastable.", "With 1 CH₃COO, the Al atom has moved 4.6 Å from its site.", "With 2 CH₃COO, the Al atom has moved 4.3 Å from its site."], "states": {"about": "All of these are r²SCAN+rVV10's, unless a key names another method. An atom's number is its place in the cell, and a bonded neighbour is any atom within about 1.3 times the sum of the covalent radii. A slab's gap and edges are those of the whole thin slab at its k-points, surface states and underside included, so they aren't the material's own. Where a molecule has no bound empty level, its LUMO is a state of its box. The dipole is the whole cell's, and is positive where its positive end is on top. Numbers differ from state to state. Positions are those of the reacting atom, its ligands and their bonded neighbours, or of the atoms around a vacancy, with the vacuum along +z.", "each": [{"state": "the starting surface", "formula": "Al₄₉F₁₄₇", "bonded_neighbours_Å": {"Al193": "F195 1.63, F181 1.83, F196 1.84, F194 1.84, F183 1.85"}, "bonds_that_tie_it_to_the_surface_Å": {"Al193": [1.83, 1.84, 1.84, 1.85]}, "bader_charges_e": {"Al193": 2.64}, "gap_eV": {"r²SCAN+rVV10": 6.67, "HSE06-D3(BJ)": 8.11}, "band_edges_from_the_vacuum_eV": {"r²SCAN+rVV10": {"highest_filled": -9.94, "lowest_empty": -3.27}, "HSE06-D3(BJ)": {"highest_filled": -11.13, "lowest_empty": -3.02}}, "dipole_e_Å": 0.18, "positions_Å": "F181 3.50 0.83 16.38; F183 1.04 3.36 16.57; Al193 2.30 2.06 16.99; F194 1.07 0.82 16.41; F195 2.34 2.02 18.61; F196 3.59 3.25 16.41"}, {"state": "the surface with 1 CH₃COO on its Al atom and 1 F fewer", "formula": "Al₄₉C₂H₃O₂F₁₄₆", "other_starts_relaxed_by_dft_lie_higher_by_eV": [0.32, 0.33, 0.39, 0.41], "bonded_neighbours_Å": {"Al193": "F195 1.63, F194 1.73, F178 1.76, O199 1.72"}, "bonds_that_tie_it_to_the_surface_Å": {"Al193": [1.73, 1.76]}, "ligands'_bonds_to_metal_atoms_Å": ["CH₃COO: O196–Al47 1.83, O199–Al193 1.72"], "rise_from_its_starting_place_Å": 0.49, "bader_charges_e": {"Al193": 2.63, "O196": -1.34, "O199": -1.43, "sum over the ligands": -0.83}, "gap_eV": {"r²SCAN+rVV10": 6.5, "HSE06-D3(BJ)": 7.94}, "dipole_e_Å": 0.94}, {"state": "the surface with 2 CH₃COO on its Al atom and 2 F fewer", "formula": "Al₄₉C₄H₆O₄F₁₄₅", "other_starts_relaxed_by_dft_lie_higher_by_eV": [0.14, 0.15, 0.28, 0.44], "bonded_neighbours_Å": {"Al193": "F170 1.64, F183 1.82, F178 1.87, O198 1.79, O202 1.85"}, "bonds_that_tie_it_to_the_surface_Å": {"Al193": [1.82, 1.87]}, "ligands'_bonds_to_metal_atoms_Å": ["CH₃COO: O195–Al47 1.81, O198–Al193 1.79", "CH₃COO: O202–Al193 1.85, O205–Al45 1.81"], "rise_from_its_starting_place_Å": 0.56, "bader_charges_e": {"Al193": 2.64, "O195": -1.37, "O198": -1.4, "O202": -1.36, "O205": -1.39, "sum over the ligands": -1.68}, "gap_eV": {"r²SCAN+rVV10": 6.12, "HSE06-D3(BJ)": 7.35}, "band_edges_from_the_vacuum_eV": {"r²SCAN+rVV10": {"highest_filled": -8.54, "lowest_empty": -2.42}, "HSE06-D3(BJ)": {"highest_filled": -9.52, "lowest_empty": -2.17}}, "dipole_e_Å": 1.09, "positions_Å": "Al45 0.55 3.87 14.81; Al47 0.47 0.36 14.72; F170 -3.02 2.14 18.82; F178 -3.07 0.94 16.47; F183 -2.44 3.33 16.36; Al193 -1.99 2.03 17.55; O195 0.88 0.03 16.45; C196 0.25 0.07 17.55; C197 0.87 -0.61 18.71; O198 -0.87 0.64 17.68; H199 0.72 -1.68 18.56; H200 1.94 -0.42 18.71; H201 0.41 -0.30 19.64; O202 -0.62 3.16 18.06; C203 0.03 4.17 17.72; C204 0.45 5.15 18.76; O205 0.35 4.44 16.51; H206 0.36 4.73 19.75; H207 -0.22 6.01 18.68; H208 1.46 5.51 18.56"}, {"state": "CH₃COOH", "formula": "C₂H₄O₂", "bonded_neighbours_Å": {"H1": "O2 0.97"}, "bader_charges_e": {"H1": 0.59, "O5": -1.23}}, {"state": "HF", "formula": "HF", "bonded_neighbours_Å": {"H1": "F2 0.92"}, "bader_charges_e": {"H1": 0.72, "F2": -0.72}}, {"state": "the surface without its Al atom and 3 F", "formula": "Al₄₈F₁₄₄", "bonded_neighbours_Å": {"F180": "Al35 1.66", "F192": "Al45 1.66", "Al45": "F192 1.66, F173 1.84, F169 1.84, F182 1.85, F174 1.86, F168 1.90", "Al34": "F150 1.73, F173 1.76, F149 1.76, F148 1.76, F152 1.76", "Al47": "F146 1.73, F65 1.75, F169 1.76, F145 1.76, F175 1.76", "F182": "Al16 1.76, Al45 1.85", "Al16": "F101 1.73, F102 1.75, F100 1.76, F182 1.76, F103 1.76"}, "gap_eV": {"r²SCAN+rVV10": 6.76, "HSE06-D3(BJ)": 8.2}, "dipole_e_Å": 0.0, "positions_Å": "Al16 -2.95 3.88 14.53; Al34 3.98 3.88 14.53; Al45 0.55 3.86 14.92; Al47 0.38 0.41 14.53; F180 3.59 0.81 16.50; F182 -1.21 4.09 14.41; F192 0.24 4.27 16.49"}, {"state": "AlF(CH₃COO)₂", "formula": "AlC₄H₆O₄F", "bonded_neighbours_Å": {"Al1": "F2 1.65, O3 1.87, O10 1.87, O6 1.94, O13 1.94, C4 2.24, C11 2.24"}, "bader_charges_e": {"Al1": 2.59, "F2": -0.88, "O3": -1.34, "O6": -1.32, "O10": -1.34, "O13": -1.32}, "homo_lumo_gap_eV": {"r²SCAN+rVV10": 6.3, "HSE06-D3(BJ)": 7.67}, "positions_Å": "Al1 7.34 10.38 9.18; F2 6.38 10.17 10.50; O3 7.25 12.00 8.25; C4 8.23 12.43 8.95; C5 8.74 13.82 8.79; O6 8.70 11.62 9.80; H7 8.88 14.03 7.73; H8 7.98 14.51 9.16; H9 9.66 13.95 9.34; O10 8.49 9.00 8.66; C11 7.58 8.58 7.86; C12 7.78 7.36 7.04; O13 6.52 9.27 7.83; H14 8.75 7.41 6.54; H15 7.81 6.50 7.71; H16 6.98 7.24 6.32"}, {"state": "AlF₃", "formula": "AlF₃", "bonded_neighbours_Å": {"Al1": "F4 1.63, F3 1.63, F2 1.63"}, "bader_charges_e": {"Al1": 2.6, "F4": -0.87}}]}, "run_times": ["r²SCAN+rVV10 relaxation in our DFT code, with the learned potential PET-MAD choosing the steps, 13 runs (192 to 208 atoms): 91 to 1,479 s each on 16 vCPUs (AMD EPYC, Intel Xeon, Intel Xeon 6975P-C).", "r²SCAN+rVV10 single point in our DFT code, with a search for lower electronic states, 13 runs (192 to 208 atoms): 101 to 394 s each on 16 vCPUs (AMD EPYC, AMD EPYC 9755, Intel Xeon, Intel Xeon 6975P-C).", "search for low forms with the learned potential PET-MAD and D3(BJ), 7 runs (192 to 208 atoms): 3,028 to 7,269 s each on 16 vCPUs (AMD EPYC).", "search for low forms with the learned potential PET-MAD and D3(BJ) (196 atoms): 4,768 s on 32 vCPUs (AMD EPYC).", "rev-vdW-DF2 single point in our DFT code, with a search for lower electronic states, 5 runs (192 to 208 atoms): 75 to 196 s each on 16 vCPUs (AMD EPYC, AMD EPYC 9755, Intel Xeon).", "RPBE single point in our DFT code, with a search for lower electronic states, 5 runs (192 to 208 atoms): 62 to 127 s each on 16 vCPUs (AMD EPYC, AMD EPYC 9755, Intel Xeon).", "HSE06-D3(BJ) single point in our DFT code, with a search for lower electronic states (196 atoms): 17 s on one H200.", "ωB97M-V single point in our DFT code, with a search for lower electronic states (196 atoms): 52 s on one H200.", "HSE06-D3(BJ) single point in our DFT code, with a search for lower electronic states, 2 runs (202 to 208 atoms): 21 to 24 s each on one H100.", "ωB97M-V single point in our DFT code, with a search for lower electronic states, 2 runs (202 to 208 atoms): 61 to 63 s each on one H100.", "search for a molecule's low forms with the learned potential OrbMol-v2, 4 runs (2 to 16 atoms): 14 to 62 s each on 8 vCPUs (AMD EPYC, Intel Xeon).", "r²SCAN+rVV10 relaxation of a molecule in our DFT code, with the learned potential OrbMol-v2 choosing the steps, 4 runs (2 to 16 atoms): 12 to 44 s each on 16 vCPUs (AMD EPYC).", "r²SCAN+rVV10 single point of a molecule in our DFT code, with a search for lower electronic states, 3 runs (2 to 8 atoms): 29 to 40 s each on 8 vCPUs (AMD EPYC).", "rev-vdW-DF2 single point of a molecule in our DFT code, with a search for lower electronic states, 3 runs (2 to 8 atoms): 18 to 25 s each on 8 vCPUs (AMD EPYC).", "RPBE single point of a molecule in our DFT code, with a search for lower electronic states, 3 runs (2 to 8 atoms): 9 to 12 s each on 8 vCPUs (AMD EPYC).", "HSE06-D3(BJ) single point of a molecule in our DFT code, with a search for lower electronic states, 3 runs (2 to 8 atoms): 19 to 28 s each on 8 vCPUs (AMD EPYC).", "ωB97M-V single point of a molecule in our DFT code, with a search for lower electronic states, 3 runs (2 to 8 atoms): 63 to 117 s each on 8 vCPUs (AMD EPYC).", "HSE06-D3(BJ) single point in our DFT code, with a search for lower electronic states, 2 runs (192 atoms): 418 to 428 s each on 16 vCPUs (AMD EPYC).", "ωB97M-V single point in our DFT code, with a search for lower electronic states, 2 runs (192 atoms): 1,727 to 2,219 s each on 16 vCPUs (AMD EPYC).", "r²SCAN+rVV10 single point of a molecule in our DFT code, with a search for lower electronic states (16 atoms): 50 s on 16 vCPUs (AMD EPYC).", "rev-vdW-DF2 single point of a molecule in our DFT code, with a search for lower electronic states (16 atoms): 27 s on 16 vCPUs (AMD EPYC).", "RPBE single point of a molecule in our DFT code, with a search for lower electronic states (16 atoms): 59 s on 16 vCPUs (Intel Xeon).", "HSE06-D3(BJ) single point of a molecule in our DFT code, with a search for lower electronic states (16 atoms): 65 s on 16 vCPUs (Intel Xeon).", "ωB97M-V single point of a molecule in our DFT code, with a search for lower electronic states (16 atoms): 95 s on 16 vCPUs (AMD EPYC).", "r²SCAN+rVV10 single point of the bulk crystal in our DFT code, with a search for lower electronic states (8 atoms): 4 s on 16 vCPUs (AMD EPYC).", "rev-vdW-DF2 single point of the bulk crystal in our DFT code, with a search for lower electronic states (8 atoms): 4 s on 16 vCPUs (AMD EPYC).", "RPBE single point of the bulk crystal in our DFT code, with a search for lower electronic states (8 atoms): 3 s on 16 vCPUs (AMD EPYC).", "HSE06-D3(BJ) single point of the bulk crystal in our DFT code, with a search for lower electronic states (8 atoms): 42 s on 16 vCPUs (AMD EPYC).", "ωB97M-V single point of the bulk crystal in our DFT code, with a search for lower electronic states (8 atoms): 23 s on one H200."]}